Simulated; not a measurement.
{"formula": "Ag2OsCl6", "space_group": "R-3", "property": "altermagnetism and spin splitting", "method": {"name": "r²SCAN+rVV10", "program": "dft", "known_error": "Its classing of a given order agreed with a second analysis for all 137 antiferromagnets in our tests, so it is as sure as the calculated order and structure."}, "notes": ["These values belong to the calculated collinear order, which may well not be the real one, and another order would have others.", "The values leave out spin–orbit coupling.", "The remaining notes are on the crystal's structure and ground state.", "Without a U, the gap in r²SCAN+rVV10 of a compound with moments on an open d shell can be several times too narrow.", "The magnetic orders were compared without spin–orbit coupling, which is strong on Os, and can change which is lowest.", "r²SCAN+rVV10 can choose the wrong magnetic order, or give one to a crystal that really has none."], "caution": "The crystal's structure or ground state is in some doubt; see the notes after the results.", "values": {"is_altermagnet": false, "largest_spin_moment_within_a_sphere_μB": 1.11}, "structure": {"cell": {"a": 6.474, "c": 16.421}, "sites": [["Ag", "6c", 0, 0, 0.2499], ["Os", "3a", 0, 0, 0], ["Cl", "18f", 0.0521, 0.3177, 0.0815]], "relaxed_in": "r²SCAN+rVV10", "starting_structure": "a calculated one, made by putting other elements into a structure from the Materials Project or the Crystallography Open Database and relaxing it with the learned potential PET-OMat"}, "ground_state": {"method": "r²SCAN+rVV10", "program": "dft", "energy_above_hull_meV_per_atom": 0, "magnetic_order": "antiferromagnetic"}, "notes_on_the_results": {"notes": ["In the calculated order, spins are opposed in 2/3 of the Os–Os pairs at 6.47 Å and in 1/3 at 6.63 Å. The real crystal's pattern can be another.", "It isn't an altermagnet, since a translation takes one spin's atoms to the other's, which makes the two spins' bands the same at every k-point. None of the orders that were searched is one.", "The remaining notes are on the crystal's structure and ground state.", "The crystal's relaxation moved far from the starting structure.", "In its magnetic order, a distortion strains the crystal by up to 1.5% and shifts atoms by up to 0.10 Å, which is averaged out in the structure that is given."]}}